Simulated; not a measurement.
{"material": "amorphous Ta₅₀Zr₃₀La₂₀ oxide", "nominal_atomic_percent": {"La": 6.35, "O": 68.25, "Ta": 15.87, "Zr": 9.52}, "how_its_cells_were_made": "The learned potential PET-MAD-S 1.6 cooled 6 melts of about 99 atoms (starting temperature 4000 to 4500 K) at 88 to 99 K/ps, with its pressure corrected to DFT's, to 45% of their starting temperature, and then to 300 K in a few ps. VASP, in r²SCAN+rVV10 without spin, then relaxed each glass's atoms and volume at 0 K. Springs kept the hot anions from pairing. So fast a quench leaves more disorder than a real glass has, and the composition may really crystallise or unmix.", "cell": "Number 3 of 6. One cell's values scatter about the glass's.", "atoms_in_the_cell": {"La": 7, "O": 66, "Ta": 15, "Zr": 9}, "structure": {"method": "A learned potential's quench, last relaxed in r²SCAN+rVV10 by our DFT code.", "cubic_cell_side_angstrom": 11.09, "positions_angstrom": {"La": [[5.72, 9.69, 0.62], [0.99, 7.86, 10.14], [6.44, 0.23, 5.34], [7.39, 1.92, 8.64], [4.25, 3.5, 4.22], [1.47, 4.06, 0.71], [8.72, 4.14, 5.78]], "O": [[10.67, 6.98, 5.34], [2.01, 9.35, 0.74], [3.27, 10.73, 7.02], [5.69, 3.01, 10.29], [7.94, 9.23, 1.35], [5.2, 5.8, 3.3], [1.58, 0.13, 2.91], [0.56, 0.26, 0.38], [7.29, 8.9, 4.51], [10.53, 8.59, 0.72], [8.17, 4.07, 10.13], [6.42, 0.95, 0.77], [6.73, 10.25, 9.34], [8.16, 8.21, 10.11], [11.04, 8.89, 3.36], [7.46, 0.25, 3.17], [10.7, 2.81, 10.46], [9.7, 3.09, 8.12], [10.07, 6.12, 10.78], [0.73, 0.43, 5.55], [1.76, 9.93, 9.08], [2.25, 6.27, 5.65], [8.19, 1.83, 6.26], [5.49, 6.67, 6.77], [9.31, 10.5, 5.02], [2.49, 6.32, 0.19], [3.76, 0.11, 1.31], [0.9, 6.76, 8.07], [5.73, 0.89, 7.5], [2.82, 2.27, 0.16], [4.76, 5.16, 0.54], [4.39, 0.38, 10.02], [3.98, 4.24, 6.58], [7.39, 6.21, 5.08], [6.86, 4.01, 1.76], [8.57, 10.88, 7.54], [1.2, 3.37, 7.02], [4.28, 0.86, 4.39], [10.95, 0.73, 7.78], [8.66, 2.32, 1.8], [4.7, 7.6, 1.03], [8.82, 7.35, 2.65], [1.9, 1.42, 9.03], [8.79, 4.56, 3.59], [3.52, 5.61, 8.67], [7.42, 6.24, 0.8], [6.74, 3.99, 7.39], [4.4, 8.63, 9.57], [9.98, 10.93, 2.2], [2.38, 7.19, 2.96], [8.29, 8.1, 7.17], [5.76, 9.3, 6.67], [2.02, 2.76, 4.32], [5.97, 5.77, 9.47], [0.88, 8.97, 6.51], [0.75, 4.46, 9.23], [0.27, 2.42, 2.13], [4.93, 2.43, 2.12], [9.46, 5.72, 7.91], [10.29, 8.97, 8.76], [5.11, 9.66, 2.99], [2.94, 4.55, 2.4], [2.71, 9.39, 4.44], [9.06, 0.29, 10.26], [10.23, 2.23, 4.86], [6.53, 2.61, 4.21]], "Ta": [[0.71, 1.68, 3.85], [0.5, 2.53, 8.53], [6.96, 1.94, 2.47], [4.66, 1.81, 0.36], [3.77, 6.26, 2.14], [6.52, 4.64, 0.03], [6.89, 7.85, 6.02], [8.64, 9.91, 9.16], [9.83, 4.73, 9.43], [9.78, 0.76, 6.15], [8.82, 7.6, 0.65], [5.27, 5.1, 7.67], [3.6, 10.61, 3.32], [0.52, 9.88, 1.84], [1.48, 10.58, 7.23]], "Zr": [[10.35, 7.54, 7.16], [7.47, 5.76, 3.04], [9.99, 1.41, 0.72], [1.4, 7.81, 4.65], [2.06, 5.22, 7.28], [4.28, 6.76, 10.26], [2.37, 0.07, 10.63], [4.93, 10.29, 8.27], [8.79, 9.48, 3.24]]}}, "density": {"method": "The volume that VASP's r²SCAN+rVV10 gave after the learned potential's quench.", "known_error": "It was 4% from the measured density (root mean square) in 45 oxide glasses and dense films.", "g_per_cm3": 6.77}, "thermal_conductivity": {"method": "Calculated by the harmonic theory of Allen and Feldman, in r²SCAN+rVV10 without spin, by our plane-wave PAW DFT code. That relaxed the cell's atoms again at its volume, to 0.003 eV/Å, and found its force constants by perturbation theory, at 500 eV and Γ. They were interpolated to 4×4×4 wavevectors, with the long-ranged forces of the Born charges. A mode's diffusivity sums its couplings to the others by the heat flux, and we gave that sum's delta function a Gaussian's standard deviation of 1.1 meV, which is four spacings of the lower half of the modes. The modes have Bose–Einstein statistics, and the structure is frozen at every temperature. Anharmonicity, the long free paths of sound waves, any electrons' heat and a film's interfaces are left out.", "known_error": "It usually reads low, and it failed its check on films. For about 55 bulk oxide glasses at room temperature, it gave a median 0.8 of the measured value, and 0.65 to 1.1 for eight in ten. About a quarter of those were measured as diffusivities, which we multiplied by our own heat capacities. For 19 oxide and nitride films the median was 0.8 too, but that range was 0.5 to 1.6, and it predicted the changes between one laboratory's films no better than assuming none. In–Zn and In–Ga–Zn oxides read 0.45 to 0.75, and no oxide of Hf or Zr could be checked. Other temperatures are nearly unchecked, and the cold values can be much lower still, as Si₃N₄'s was at 100 K.", "cautions": ["Some of these results are doubtful; see the notes after them."], "at_300_k_w_per_m_k": 0.735, "along_x_y_and_z_at_300_k_w_per_m_k": [0.747, 0.731, 0.727], "by_temperature_w_per_m_k": {"100 K": 0.385, "150 K": 0.519, "200 K": 0.616, "250 K": 0.685, "300 K": 0.735, "400 K": 0.798, "500 K": 0.834, "600 K": 0.856}, "notes_on_the_results": {"cautions": ["In this cell, some interpolated modes away from Γ are imaginary, and are left out."]}}, "dielectric_response": {"method": "Perturbation theory in r²SCAN+rVV10 by our DFT code, on a shifted 2×2×2 mesh, with the ions' part from the harmonic modes at Γ. One soft mode can dominate that part in a cell.", "known_error": "These weren't themselves checked against measurements. In 356 oxide cells both constants were a median 2% above those of a method in VASP, whose static constant erred by about 25% against measured oxides. That one was 1.6 to 1.8 times too high for five of nine films with much La or Zr, and only 0.4 to 0.6 of the four highest measured constants, those of Nb₂O₅, SrTa₂O₆, LaLuO₃ and a bismuth borate.", "electronic_dielectric_constant": 4.28, "static_dielectric_constant": 22.6, "mean_born_charges_e": {"La": 4.35, "O": -2.5, "Ta": 5.72, "Zr": 5.37}}, "run_times": ["r²SCAN+rVV10 relaxation, perturbation theory with a field and Allen–Feldman sums in our DFT code (97 atoms): 630 s on 16 vCPUs (AMD EPYC)."]}